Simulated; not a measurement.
{"formula": "Co2ZnGe", "space_group": "P4/mmm", "property": "a calculation that gave no result", "of": {"calculation": "magnetocrystalline anisotropy", "settings": {"functional": "r2SCAN", "self-consistent": false}}, "method": {"name": "magnetocrystalline anisotropy, for the crystal as relaxed in r²SCAN", "program": "dft"}, "notes": ["The remaining notes are on the crystal's structure and ground state.", "r²SCAN puts the magnetic metals Cr, Fe and Co too low in energy beside many of their compounds, so one that has been made can seem unstable, most of all where that element is among its competing phases.", "r²SCAN can give a metal moments that are too large, or that the real one lacks, and can choose the wrong order."], "caution": "The crystal's structure or ground state is in some doubt; see the notes after the results.", "structure": {"cell": {"a": 3.998, "c": 2.901}, "sites": [["Co", "2e", 0, 0.5, 0.5], ["Zn", "1a", 0, 0, 0], ["Ge", "1c", 0.5, 0.5, 0]], "relaxed_in": "r²SCAN", "starting_structure": "a calculated one from the Open Quantum Materials Database"}, "ground_state": {"method": "r²SCAN", "program": "dft", "energy_above_hull_meV_per_atom": 78, "magnetic_order": "antiferromagnetic"}, "notes_on_the_results": {"notes": ["The anisotropy is not settled, since the spins' response to spin–orbit coupling comes out unstable. An unstable response may be the method's fault, or the calculated collinear order may be no minimum.", "The remaining notes are on the crystal's structure and ground state.", "Another structure of this formula, one from the Materials Project in space group Fm-3m, lies 27 meV per atom below the crystal.", "In its magnetic order, a distortion strains the crystal by up to 1.5%, which is averaged out in the structure that is given."]}, "run_times": {"this_calculation": ["r²SCAN single point with force-theorem magnetic anisotropy, stopped by an error, 3 runs (8 atoms, 500 k-points, spin-polarised): 38 to 74 s each on 16 vCPUs, summing to 2.8 min."]}}